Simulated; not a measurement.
{"formula": "HfTi2Pd2", "space_group": "I4/mmm", "property": "plasma frequency and Fermi velocity", "method": {"name": "r²SCAN", "program": "The DFT code and BoltzTraP2 26.3.1", "known_error": "In our tests on 28 metals, its plasma frequencies missed the measured ones by 13% in the median and were mostly too high, most of all in the magnets Fe and FeSn, at 1.7 and 2.6 times the measured."}, "notes": ["BoltzTraP2 interpolated the bands from 244 irreducible k-points. The sums over the Fermi surface are at 300 K, without spin–orbit coupling. The plasma frequency is Drude's, unscreened. All electrons are taken to have one mean free path λ, which isn't calculated. Correlations that make electrons heavier are left out.", "These are the figures of the magnetic order that is given, and can change much with that order."], "caution": "The crystal's structure or ground state is in some doubt; see the notes after the results.", "values": {"plasma_frequency_eV": 4.24, "rms_fermi_velocity_1e5_m_per_s": 4.39, "resistivity_times_mean_free_path_1e-16_ohm_m2": 12.7, "lowest_plasma_frequency_eV": 2.81, "highest_plasma_frequency_eV": 4.79, "resistivity_times_mean_free_path_along_best_axis_1e-16_ohm_m2": 10.1, "resistivity_times_mean_free_path_along_worst_axis_1e-16_ohm_m2": 25.4, "spin_polarisation_of_current_percent": 1}, "structure": {"cell": {"a": 3.046, "c": 17.964}, "sites": [["Hf", "2a", 0, 0, 0], ["Ti", "4e", 0, 0, 0.201], ["Pd", "4e", 0, 0, 0.39]], "relaxed_in": "r²SCAN", "starting_structure": "a calculated one from the Alexandria database"}, "ground_state": {"method": "r²SCAN", "program": "dft", "energy_above_hull_meV_per_atom": 36, "magnetic_order": "ferromagnetic", "kind_of_order_is_decided_in_this_method": false}, "notes_on_the_results": {"notes": ["The plasma frequency is 4.79 eV in the ab plane and 2.81 along c, with a root mean square of 4.24.", "The resistivity times λ is 10.1 × 10⁻¹⁶ Ω m² in the ab plane and 25.4 along c, with a harmonic mean of 12.7.", "The mean plasma frequency is 3.01 eV for the majority spin and 2.98 eV for the minority spin, which add in squares. In these sums the two spins have 0.27 and 0.32 states per eV and atom, with root-mean-square velocities of 4.61 and 4.20 × 10⁵ m/s. With one relaxation time, the current's spin polarisation is 1%, in favour of the majority spin.", "The remaining notes are on the crystal's structure and ground state.", "The magnetic order is undecided, since the lowest states are too close to rank with confidence. DFT often gives a metal weak moments that the real one lacks, so this one's may not be real."]}, "run_times": {"this_property": ["r²SCAN single point with band energies (5 atoms, 1,024 k-points, bands at 108 k-points, spin-polarised): 27 s on 4 vCPUs (AMD EPYC).", "r²SCAN single point with band energies, 2 runs (5 atoms, 1,024 k-points, spin-polarised): 14 s (bands at 244 k-points) and 14 s (bands at 320 k-points) on 16 vCPUs (AMD EPYC).", "BoltzTraP2, band interpolation and Boltzmann transport, 2 runs (5 atoms): 7 s (9 bands, 108 irreducible k-points) and 7 s (11 bands, 244 irreducible k-points) on 4 vCPUs (AMD EPYC).", "Together these used 10 vCPU-minutes."]}}